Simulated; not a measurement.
{"formula": "K2NpTiO6", "space_group": "Fm-3m", "property": "relaxed structure and formation energy", "method": {"name": "r²SCAN", "program": "dft", "known_error": "On compounds of Pa to Cm in our tests, with or without rVV10, it missed over 50 measured formation enthalpies by 0.07 to 0.08 eV per atom and 147 volumes by 2.2% on average."}, "notes": ["A learned potential took the relaxation's first steps, and DFT finished it. No distortion of lower symmetry was looked for, except any that an order of spins or orbitals brings, so the crystal may be unstable against one.", "The values with spin–orbit coupling rest on a further run, with no atom moved and the spins started along c. All the others leave it out. With Pa to Cm we haven't tested the coupling's effect on the formation energy against measurement, and it can differ much between functionals and between programs.", "The hull is built from a list of measured and predicted phases of these elements, in the same method. Most of those were relaxed by a learned potential and then loosely by DFT, which in a few left the potential's cell as it was.", "In our tests the cohesive energies of 22 transition metals missed by 0.4 eV per atom on average, and a compound carries its elements' errors in proportion.", "In our tests the cohesive energies of Th to Cm missed by up to 1 eV per atom.", "The formation energy is relative to bcc K, α-Np, ω-Ti (lower in r²SCAN than its usual form) and O₂ molecules.", "Our list of phases has no other structure of this formula, so none was compared.", "A partly filled 5f shell has several states in r²SCAN, and a calculation can end in one that is up to 0.1 eV per atom above the lowest, with another gap and another ranking of the magnetic orders.", "The moments on neptunium are the spins alone, without the orbital moment, which opposes the spin and is usually as large or larger. The real moments on neptunium, and their order, may be quite different, or they may vanish.", "Neptunium has no stable isotope, so this crystal is radioactive.", "Its gap is called direct or indirect in the zone of the magnetic cell, which is twice as large as the crystal's primitive cell and folds its bands. r²SCAN puts the filled 5f levels of neptunium too high and the empty ones too low, so the real gap may be much wider than r²SCAN's, as it was by 1.5 to 2 eV in our tests of three dioxides.", "With spin–orbit coupling a gap in r²SCAN is usually too narrow, so it needn't be nearer the real one than the gap without.", "r²SCAN can choose the wrong magnetic order, or give one to a crystal that really has none."], "structure": {"cell": {"a": 8.094}, "sites": [["K", "8c", 0.25, 0.25, 0.25], ["Np", "4a", 0, 0, 0], ["Ti", "4b", 0.5, 0.5, 0.5], ["O", "24e", 0.2557, 0, 0]], "relaxed_in": "r²SCAN", "before_relaxation": {"source": "a calculated one from the Alexandria database", "space_group": "Fm-3m", "cell": {"a": 8.176}, "sites": [["K", "8c", 0.25, 0.25, 0.25], ["Np", "4a", 0, 0, 0], ["Ti", "4b", 0.5, 0.5, 0.5], ["O", "24e", 0.2554, 0, 0]]}}, "values": {"formation_energy_eV_per_atom": -2.891, "energy_above_hull_meV_per_atom": 30, "cohesive_energy_eV_per_atom": 5.67, "band_gap_eV": 1.91, "gap_is_direct": true, "least_direct_gap_eV": 1.91, "density_g_per_cm3": 5.75, "volume_Å3_per_atom": 13.25, "magnetic_order": "antiferromagnetic", "kind_of_order_is_decided_in_this_method": true, "net_moment_μB_per_formula_unit": 0.0, "formation_energy_with_spin_orbit_eV_per_atom": -2.92, "band_gap_with_spin_orbit_eV": 1.71, "dimensions_of_bonding": 3, "is_polar": false, "nearest_neighbours_Å": {"Ti–O": 1.98, "Np–O": 2.07, "K–O": 2.86}, "neighbours": {"K": "12 O at 2.86 Å [KO₁₂ cuboctahedron]", "Np": "6 O at 2.07 Å [NpO₆ octahedron]", "Ti": "6 O at 1.98 Å [TiO₆ octahedron]", "O": "1 Ti at 1.98 Å, 1 Np at 2.07 Å and 4 K at 2.86 Å"}, "shortest_distances_of_other_pairs_Å": {"K–Np": 3.5, "K–Ti": 3.5}, "lowest_mixture_of_other_formulas": [{"formula": "K2NpO4", "space_group": "I4/mmm", "share_of_atoms": 0.467, "formation_energy_eV_per_atom": -2.722, "structure_is_from": "the Materials Project"}, {"formula": "K2Ti6O13", "space_group": "C2/m", "share_of_atoms": 0.35, "formation_energy_eV_per_atom": -3.199, "structure_is_from": "the Materials Project"}, {"formula": "K2Np2O7", "space_group": "Imma", "share_of_atoms": 0.183, "formation_energy_eV_per_atom": -2.895, "structure_is_from": "Alexandria"}], "energy_above_that_mixture_meV_per_atom": 30}, "notes_on_the_results": {"notes": ["Through its 6 O, Np shares corners with 6 Ti. Through its 6 O, Ti shares corners with 6 Np. That count leaves out K."]}, "run_times": {"relaxation_and_ground_state": ["The learned potential PET-OMat, first guess at the structure, which DFT may not use (10 atoms): 12 s on 4 vCPUs (AMD EPYC).", "r²SCAN single point, 8 runs: from 3 s (10 atoms, 4×4×4 k-mesh, light settings) to 36 s (10 atoms, 8×8×8 k-mesh, spin-polarised) on 4 vCPUs (Intel Xeon), summing to 2.4 min.", "r²SCAN single point, 3 runs (20 atoms, spin-polarised): from 11 s (32 k-points, light settings) to 18 s (256 k-points) on 16 vCPUs (Intel Xeon), summing to 47 s.", "r²SCAN relaxation (10 atoms, 4×4×4 k-mesh, spin-polarised, 4 steps): 29 s on 4 vCPUs (Intel Xeon).", "r²SCAN single point with band energies, 2 runs (20 atoms, 256 k-points, spin-polarised): 40 s (bands at 28 k-points) and 53 s (bands at 40 k-points) on 16 vCPUs (Intel Xeon).", "r²SCAN single point with band energies (20 atoms, 36 k-points, bands at 10 k-points, spin-polarised): 54 s on 4 vCPUs (Intel Xeon).", "r²SCAN+SOC single point with band energies, 2 runs (20 atoms, 36 k-points): 98 s (bands at 10 k-points) and 9.6 min (with a search for the band edges over many further k-points) on 16 vCPUs (Intel Xeon).", "Together these used 3.9 vCPU-hours."]}}